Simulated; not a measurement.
{"formula": "Pr3UO6Cl3", "space_group": "P6_3/m", "property": "orbital make-up of the electronic states", "method": {"name": "r²SCAN, with Löwdin's projections of the states", "program": "our DFT code", "known_error": "In our tests on 61 crystals, our DFT code and VASP agreed within 0.05 eV on a centre and 1 point on a share nine times in ten, but another choice of orbitals often changes a share by 10 to 60% of itself, and typically moves a centre by 0.1 eV, or by 0.3 for an early metal's d and 0.7 for a metal's p."}, "notes": ["Our DFT code projects the states on free atoms' orbitals, made orthogonal by Löwdin's method, and our own script averages over energy, so counts and shares are approximate.", "A shell's centre is the mean energy of the middle 80% of its filled states, over all its element's atoms, and its marks are the means around their 10% and 90% points. Its count includes its share of the bonds, so a formally empty shell has one too.", "What a shell has below the lowest energy that is counted, as in the 2s bands of N, O and F, is left out, so its count can be short.", "Energies are from the valence-band top, and states are counted down to −12 eV. A shell may have gaps between its marks, so its centre is a mean and needn't be a level. Weight in a distant band can pull a mark far out, and the centre too.", "In reality the 5f states of U are much changed by spin–orbit coupling and by correlation, which are left out, so their figures are only a rough guide.", "The shares of the highest filled and the lowest empty state are means over any states that are degenerate with them. Those within 0.3 eV can differ, since a flatter band nearby can outweigh that state.", "The rest of the states lies in shells that aren't named, such as most elements' outer s, or in no orbital, as between the atoms. Most metals' empty p shells aren't projected on, so their neighbours' counts and shares take in part of that weight.", "The d shells of Pr and U are wide enough to take in part of the neighbours' states, so their weight in the filled states can be too high.", "The remaining notes are on the crystal's structure and ground state.", "Pr is calculated as trivalent, with its 4f electrons held in the core, so their moment and levels are left out. Its PAW file is pslibrary's, regenerated with an added f projector that was set by agreement with VASP.", "Pr's filled 4f level can really lie above the anions' bands, and narrow the gap greatly.", "Where empty 5f levels set the gap, that in r²SCAN can be far narrower than a hybrid functional's, and we haven't tested it against measurement.", "With spin–orbit coupling a gap in r²SCAN is usually too narrow, so it needn't be nearer the real one than the gap without.", "The ground state's values with spin–orbit coupling are our DFT code's without it, plus the changes that VASP finds in r²SCAN, since our DFT code can't add it with our PAW files that hold 4f electrons in the core."], "caution": "The crystal's structure or ground state is in some doubt; see the notes after the results.", "structure": {"cell": {"a": 9.475, "c": 5.587}, "sites": [["Pr", "6h", 0.4042, 0.0908, 0.25], ["U", "2c", "1/3", "2/3", 0.25], ["O", "12i", 0.1521, 0.517, 0.0074], ["Cl", "6h", 0.0581, 0.8099, 0.25]], "relaxed_in": "r²SCAN", "starting_structure": "a calculated one from the Materials Project"}, "values": {"filled_shells": {"Pr 5d": {"electrons_per_atom": 1.2, "centre_eV": -3.14, "lower_mark_eV": -4.4, "upper_mark_eV": -1.6}, "U 6d": {"electrons_per_atom": 1.7, "centre_eV": -3.88, "lower_mark_eV": -4.6, "upper_mark_eV": -2.1}, "U 5f": {"electrons_per_atom": 2.4, "centre_eV": -2.37, "lower_mark_eV": -3.7, "upper_mark_eV": -0.9}, "O 2p": {"electrons_per_atom": 4.7, "centre_eV": -2.61, "lower_mark_eV": -4.2, "upper_mark_eV": -1.1}, "Cl 3p": {"electrons_per_atom": 5.4, "centre_eV": -2.49, "lower_mark_eV": -4.0, "upper_mark_eV": -1.4}}, "shares_within_0.3_eV_of_the_valence_band_top_percent": {"O 2p": 74, "U 5f": 11, "Cl 3p": 4, "Pr 5d": 3, "the rest": 9}, "shares_within_0.3_eV_of_the_conduction_band_bottom_percent": {"U 5f": 85, "O 2p": 5, "Cl 3p": 3, "Pr 5d": 3, "U 6d": 1, "the rest": 3}, "shares_of_the_highest_filled_state_percent": {"O 2p": 77, "U 5f": 10, "Cl 3p": 4, "the rest": 9}, "shares_of_the_lowest_empty_state_percent": {"U 5f": 84, "Pr 5d": 5, "Cl 3p": 4, "O 2p": 2, "U 6d": 1, "the rest": 4}}, "ground_state": {"method": "r²SCAN", "program": "our DFT code", "energy_above_hull_meV_per_atom": 0, "magnetic_order_without_4f_moments": "none"}, "notes_on_the_results": {"notes": ["The remaining notes are on the crystal's structure and ground state.", "The ground state's band edges weren't searched for again with spin–orbit coupling, so its gap with that may be too wide."]}, "run_times": {"this_property": ["Our DFT code, r²SCAN single point with density of states (26 atoms, 45 k-points, 490-point k-mesh for the density of states): 32 s on 16 vCPUs (AMD EPYC)."]}}